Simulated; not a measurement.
{"material": "amorphous GeMgO₃ on GaN", "family": "amorphous insulators on GaN and silicon carbide", "design": {"channel": "GaN", "host": "Ge", "guest": "Mg", "share": 0.5, "nitrogen": 0}, "what": "one periodic stack of amorphous GeMgO₃ and GaN(0001), with two interfaces", "formula": "Ga120Mg25Ge25H18N120O84", "method": "Quenched from the melt with the learned potential PET-MAD, and partly relaxed in r²SCAN with the channel's inner planes held. The barriers use this stack's line-up, HSE06 edges for the channel, and dielectric-dependent PBE0 edges for the vibrating glass. The channel is two mirrored halves, whose backs are capped with hydrogen and face each other across a gap.", "check_against_measurements": {"summary": "Barriers for holes were compared with 18 photoemission values from three groups, mostly of simple oxides on GaN. A change of insulator within one group's values was 0.63 eV off, against 1.03 eV for predicting no change, but among the metal oxides alone it was hardly better than predicting no change. Barriers for electrons failed the same check (1.6 eV off, no better than no change), and oxynitrides, the interface's own dipole and the other properties are unchecked.", "properties": {"barrier for holes": {"bar": "missed, with an error in a change of 0.63 eV, where 0.5 was allowed and predicting no change gives 1.03", "least_change_taken_as_resolved": "0.65 eV"}}, "failed": {"barrier for electrons": "an error in a change of 1.63 eV, against a bar of 0.50 and 1.60 for predicting no change"}}, "known_limit": "Against 12 measured cases on GaN and SiC, ten of this method's conduction edges were within about 0.8 eV, as often high as low. MgO's was about 3 eV too low, and that of an oxide of Al and Ti 1.5 eV too high. So a change in the barrier for electrons between insulators was no better than predicting none.", "caveats": ["By our own rule, a cell is partly crystallised if its cations' strongest Bragg peak is over half a perfect crystal's. Glassy ones have 0.15 to 0.4 of it, and some lie between.", "The hybrid's gaps of these glasses can miss those of real films by about 2 eV either way. Silica's is 9.9 eV against a measured 8.9 (Afanas'ev and Stesmans, 2000), and MgO's barriers on GaN are 2.3 eV for holes and 0.1 for electrons, against a measured 1.2 and 2.8 (Supardan and colleagues, 2019)."], "against_photoemission": "This very pair wasn't compared. In the check's MgO on GaN, the insulator's conduction edge over the channel's valence edge is 2.91 eV below one group's measured value, and the barrier for holes is 1.12 eV above one group's measured value. This design may miss by another amount.", "quench_ps": 14.1, "partly_crystallised": false, "strongest_bragg_peak_of_the_cations": 0.191, "barriers_ev": {"electrons": 1.566, "holes": 1.203}, "r2scan_gap_at_one_k_point_ev": 1.896, "largest_force_left_ev_angstrom": 0.056, "structure_from_learned_potential": {"lattice_angstrom": [[9.567, 5.524, 0.0], [-9.567, 5.524, 0.0], [0.0, 0.0, 47.163]], "sites_fractional": [["Ga", 0.0034, 0.5006, 0.5953], ["Ga", 0.1623, 0.8293, 0.5946], ["Ga", 0.9973, 0.9987, 0.5942], ["Ga", 0.1678, 0.334, 0.5927], ["Ga", 0.3396, 0.6685, 0.5915], ["Ga", 0.3298, 0.1605, 0.5927], ["Ga", 0.4943, 0.4891, 0.5959], ["Ga", 0.6692, 0.8289, 0.5939], ["Ga", 0.4974, 0.9955, 0.595], ["Ga", 0.6616, 0.3263, 0.5965], ["Ga", 0.8307, 0.661, 0.596], ["Ga", 0.8351, 0.1642, 0.5976], ["N", 0.1685, 0.6669, 0.5811], ["N", 0.3305, 0.9934, 0.5809], ["N", 0.1651, 0.165, 0.5805], ["N", 0.3367, 0.4999, 0.5801], ["N", 0.5059, 0.8361, 0.5805], ["N", 0.4978, 0.3259, 0.5807], ["N", 0.663, 0.6564, 0.582], ["N", 0.8335, 0.9997, 0.5813], ["N", 0.666, 0.1617, 0.5827], ["N", 0.8324, 0.4941, 0.5825], ["N", 0.9951, 0.8292, 0.5815], ["N", 0.9993, 0.3332, 0.5817], ["Ga", 0.1662, 0.6666, 0.5396], ["Ga", 0.3332, 0.9989, 0.5396], ["Ga", 0.1664, 0.1663, 0.5393], ["Ga", 0.3345, 0.4998, 0.5392], ["Ga", 0.5016, 0.8348, 0.5393], ["Ga", 0.5004, 0.3328, 0.5398], ["Ga", 0.6661, 0.6646, 0.5403], ["Ga", 0.8336, 0.0008, 0.54], ["Ga", 0.6672, 0.1664, 0.5408], ["Ga", 0.8329, 0.4989, 0.5406], ["Ga", 0.9989, 0.8326, 0.54], ["Ga", 0.9991, 0.3331, 0.5402], ["N", 0.0, 0.5, 0.5263], ["N", 0.1667, 0.8333, 0.5263], ["N", 0.0, 0.0, 0.5263], ["N", 0.1667, 0.3333, 0.5263], ["N", 0.3333, 0.6667, 0.5263], ["N", 0.3333, 0.1667, 0.5263], ["N", 0.5, 0.5, 0.5263], ["N", 0.6667, 0.8333, 0.5263], ["N", 0.5, 0.0, 0.5263], ["N", 0.6667, 0.3333, 0.5263], ["N", 0.8333, 0.6667, 0.5263], ["N", 0.8333, 0.1667, 0.5263], ["Ga", 0.0, 0.5, 0.4848], ["Ga", 0.1667, 0.8333, 0.4848], ["Ga", 0.0, 0.0, 0.4848], ["Ga", 0.1667, 0.3333, 0.4848], ["Ga", 0.3333, 0.6667, 0.4848], ["Ga", 0.3333, 0.1667, 0.4848], ["Ga", 0.5, 0.5, 0.4848], ["Ga", 0.6667, 0.8333, 0.4848], ["Ga", 0.5, 0.0, 0.4848], ["Ga", 0.6667, 0.3333, 0.4848], ["Ga", 0.8333, 0.6667, 0.4848], ["Ga", 0.8333, 0.1667, 0.4848], ["N", 0.1667, 0.6667, 0.4712], ["N", 0.3333, 1.0, 0.4712], ["N", 0.1667, 0.1667, 0.4712], ["N", 0.3333, 0.5, 0.4712], ["N", 0.5, 0.8333, 0.4712], ["N", 0.5, 0.3333, 0.4712], ["N", 0.6667, 0.6667, 0.4712], ["N", 0.8333, 1.0, 0.4712], ["N", 0.6667, 0.1667, 0.4712], ["N", 0.8333, 0.5, 0.4712], ["N", 0.0, 0.8333, 0.4712], ["N", 1.0, 0.3333, 0.4712], ["Ga", 0.1667, 0.6667, 0.4297], ["Ga", 0.3333, 1.0, 0.4297], ["Ga", 0.1667, 0.1667, 0.4297], ["Ga", 0.3333, 0.5, 0.4297], ["Ga", 0.5, 0.8333, 0.4297], ["Ga", 0.5, 0.3333, 0.4297], ["Ga", 0.6667, 0.6667, 0.4297], ["Ga", 0.8333, 1.0, 0.4297], ["Ga", 0.6667, 0.1667, 0.4297], ["Ga", 0.8333, 0.5, 0.4297], ["Ga", 0.0, 0.8333, 0.4297], ["Ga", 1.0, 0.3333, 0.4297], ["N", 0.0, 0.5, 0.4161], ["N", 0.1667, 0.8333, 0.4161], ["N", 0.0, 0.0, 0.4161], ["N", 0.1667, 0.3333, 0.4161], ["N", 0.3333, 0.6667, 0.4161], ["N", 0.3333, 0.1667, 0.4161], ["N", 0.5, 0.5, 0.4161], ["N", 0.6667, 0.8333, 0.4161], ["N", 0.5, 0.0, 0.4161], ["N", 0.6667, 0.3333, 0.4161], ["N", 0.8333, 0.6667, 0.4161], ["N", 0.8333, 0.1667, 0.4161], ["Ga", 0.0, 0.5, 0.3746], ["Ga", 0.1667, 0.8333, 0.3746], ["Ga", 0.0, 0.0, 0.3746], ["Ga", 0.1667, 0.3333, 0.3746], ["Ga", 0.3333, 0.6667, 0.3746], ["Ga", 0.3333, 0.1667, 0.3746], ["Ga", 0.5, 0.5, 0.3746], ["Ga", 0.6667, 0.8333, 0.3746], ["Ga", 0.5, 0.0, 0.3746], ["Ga", 0.6667, 0.3333, 0.3746], ["Ga", 0.8333, 0.6667, 0.3746], ["Ga", 0.8333, 0.1667, 0.3746], ["N", 0.1667, 0.6667, 0.3611], ["N", 0.3333, 1.0, 0.3611], ["N", 0.1667, 0.1667, 0.3611], ["N", 0.3333, 0.5, 0.3611], ["N", 0.5, 0.8333, 0.3611], ["N", 0.5, 0.3333, 0.3611], ["N", 0.6667, 0.6667, 0.3611], ["N", 0.8333, 1.0, 0.3611], ["N", 0.6667, 0.1667, 0.3611], ["N", 0.8333, 0.5, 0.3611], ["N", 0.0, 0.8333, 0.3611], ["N", 1.0, 0.3333, 0.3611], ["H", 0.3333, 1.0, 0.3394], ["H", 0.1667, 0.1667, 0.3394], ["H", 0.3333, 0.5, 0.3394], ["H", 0.5, 0.8333, 0.3394], ["H", 0.6667, 0.6667, 0.3394], ["H", 0.6667, 0.1667, 0.3394], ["H", 0.8333, 0.5, 0.3394], ["H", 0.0, 0.8333, 0.3394], ["H", 1.0, 0.3333, 0.3394], ["Ga", 0.9998, 0.4981, 0.0006], ["Ga", 0.168, 0.8346, 0.0002], ["Ga", 0.9969, 0.9938, 0.9972], ["Ga", 0.1595, 0.3254, 0.9985], ["Ga", 0.3308, 0.664, 0.999], ["Ga", 0.3374, 0.1631, 0.0012], ["Ga", 0.5006, 0.5018, 0.9991], ["Ga", 0.663, 0.8301, 0.0003], ["Ga", 0.4993, 0.9923, 0.0013], ["Ga", 0.6655, 0.3354, 0.9985], ["Ga", 0.8373, 0.6652, 0.0021], ["Ga", 0.8382, 0.1693, 0.005], ["N", 0.165, 0.666, 0.0132], ["N", 0.3352, 0.9974, 0.0154], ["N", 0.1655, 0.16, 0.0118], ["N", 0.329, 0.4931, 0.0123], ["N", 0.4966, 0.8257, 0.0149], ["N", 0.501, 0.3359, 0.0133], ["N", 0.6692, 0.6657, 0.0134], ["N", 0.8327, 0.9989, 0.0128], ["N", 0.6676, 0.1676, 0.012], ["N", 0.8318, 0.4968, 0.0144], ["N", 0.0009, 0.8335, 0.014], ["N", 0.0019, 0.3344, 0.0152], ["Ga", 0.167, 0.6672, 0.0547], ["Ga", 0.3331, 0.9993, 0.0557], ["Ga", 0.1664, 0.1655, 0.0541], ["Ga", 0.3327, 0.4989, 0.0542], ["Ga", 0.499, 0.8317, 0.0555], ["Ga", 0.5004, 0.3342, 0.0548], ["Ga", 0.6667, 0.6661, 0.055], ["Ga", 0.8336, 0.9986, 0.0551], ["Ga", 0.6657, 0.1672, 0.055], ["Ga", 0.8331, 0.4994, 0.0553], ["Ga", 0.0009, 0.834, 0.0551], ["Ga", 0.0017, 0.3348, 0.0561], ["N", 0.0, 0.5, 0.0686], ["N", 0.1667, 0.8333, 0.0686], ["N", 0.0, 0.0, 0.0686], ["N", 0.1667, 0.3333, 0.0686], ["N", 0.3333, 0.6667, 0.0686], ["N", 0.3333, 0.1667, 0.0686], ["N", 0.5, 0.5, 0.0686], ["N", 0.6667, 0.8333, 0.0686], ["N", 0.5, 0.0, 0.0686], ["N", 0.6667, 0.3333, 0.0686], ["N", 0.8333, 0.6667, 0.0686], ["N", 0.8333, 0.1667, 0.0686], ["Ga", 0.0, 0.5, 0.1101], ["Ga", 0.1667, 0.8333, 0.1101], ["Ga", 0.0, 0.0, 0.1101], ["Ga", 0.1667, 0.3333, 0.1101], ["Ga", 0.3333, 0.6667, 0.1101], ["Ga", 0.3333, 0.1667, 0.1101], ["Ga", 0.5, 0.5, 0.1101], ["Ga", 0.6667, 0.8333, 0.1101], ["Ga", 0.5, 0.0, 0.1101], ["Ga", 0.6667, 0.3333, 0.1101], ["Ga", 0.8333, 0.6667, 0.1101], ["Ga", 0.8333, 0.1667, 0.1101], ["N", 0.1667, 0.6667, 0.1237], ["N", 0.3333, 1.0, 0.1237], ["N", 0.1667, 0.1667, 0.1237], ["N", 0.3333, 0.5, 0.1237], ["N", 0.5, 0.8333, 0.1237], ["N", 0.5, 0.3333, 0.1237], ["N", 0.6667, 0.6667, 0.1237], ["N", 0.8333, 1.0, 0.1237], ["N", 0.6667, 0.1667, 0.1237], ["N", 0.8333, 0.5, 0.1237], ["N", 0.0, 0.8333, 0.1237], ["N", 1.0, 0.3333, 0.1237], ["Ga", 0.1667, 0.6667, 0.1652], ["Ga", 0.3333, 1.0, 0.1652], ["Ga", 0.1667, 0.1667, 0.1652], ["Ga", 0.3333, 0.5, 0.1652], ["Ga", 0.5, 0.8333, 0.1652], ["Ga", 0.5, 0.3333, 0.1652], ["Ga", 0.6667, 0.6667, 0.1652], ["Ga", 0.8333, 1.0, 0.1652], ["Ga", 0.6667, 0.1667, 0.1652], ["Ga", 0.8333, 0.5, 0.1652], ["Ga", 0.0, 0.8333, 0.1652], ["Ga", 1.0, 0.3333, 0.1652], ["N", 0.0, 0.5, 0.1788], ["N", 0.1667, 0.8333, 0.1788], ["N", 0.0, 0.0, 0.1788], ["N", 0.1667, 0.3333, 0.1788], ["N", 0.3333, 0.6667, 0.1788], ["N", 0.3333, 0.1667, 0.1788], ["N", 0.5, 0.5, 0.1788], ["N", 0.6667, 0.8333, 0.1788], ["N", 0.5, 0.0, 0.1788], ["N", 0.6667, 0.3333, 0.1788], ["N", 0.8333, 0.6667, 0.1788], ["N", 0.8333, 0.1667, 0.1788], ["Ga", 0.0, 0.5, 0.2203], ["Ga", 0.1667, 0.8333, 0.2203], ["Ga", 0.0, 0.0, 0.2203], ["Ga", 0.1667, 0.3333, 0.2203], ["Ga", 0.3333, 0.6667, 0.2203], ["Ga", 0.3333, 0.1667, 0.2203], ["Ga", 0.5, 0.5, 0.2203], ["Ga", 0.6667, 0.8333, 0.2203], ["Ga", 0.5, 0.0, 0.2203], ["Ga", 0.6667, 0.3333, 0.2203], ["Ga", 0.8333, 0.6667, 0.2203], ["Ga", 0.8333, 0.1667, 0.2203], ["N", 0.1667, 0.6667, 0.2338], ["N", 0.3333, 1.0, 0.2338], ["N", 0.1667, 0.1667, 0.2338], ["N", 0.3333, 0.5, 0.2338], ["N", 0.5, 0.8333, 0.2338], ["N", 0.5, 0.3333, 0.2338], ["N", 0.6667, 0.6667, 0.2338], ["N", 0.8333, 1.0, 0.2338], ["N", 0.6667, 0.1667, 0.2338], ["N", 0.8333, 0.5, 0.2338], ["N", 0.0, 0.8333, 0.2338], ["N", 1.0, 0.3333, 0.2338], ["H", 0.3333, 1.0, 0.2555], ["H", 0.1667, 0.1667, 0.2555], ["H", 0.3333, 0.5, 0.2555], ["H", 0.5, 0.8333, 0.2555], ["H", 0.6667, 0.6667, 0.2555], ["H", 0.6667, 0.1667, 0.2555], ["H", 0.8333, 0.5, 0.2555], ["H", 0.0, 0.8333, 0.2555], ["H", 1.0, 0.3333, 0.2555], ["O", 0.0567, 0.1705, 0.8992], ["O", 0.624, 0.633, 0.6798], ["O", 0.0701, 0.0991, 0.7843], ["O", 0.2864, 0.7231, 0.677], ["O", 0.5467, 0.5774, 0.7686], ["O", 0.324, 0.3701, 0.7958], ["Mg", 0.4777, 0.1545, 0.6566], ["O", 0.1831, 0.8731, 0.9618], ["O", 0.8724, 0.5185, 0.9107], ["O", 0.1593, 0.9976, 0.6852], ["Ge", 0.582, 0.7122, 0.7927], ["O", 0.765, 0.8182, 0.7926], ["O", 0.6538, 0.0036, 0.7325], ["O", 0.3031, 0.1259, 0.6323], ["Ge", 0.3527, 0.9935, 0.9507], ["Mg", 0.4893, 0.0312, 0.82], ["Mg", 0.35, 0.4789, 0.7566], ["O", 0.261, 0.0917, 0.7397], ["Ge", 0.8464, 0.4939, 0.9463], ["O", 0.1313, 0.828, 0.6345], ["O", 0.6768, 0.3767, 0.9594], ["O", 0.0566, 0.2483, 0.9651], ["Ge", 0.7392, 0.4293, 0.8242], ["O", 0.8282, 0.6325, 0.6355], ["O", 0.1683, 0.4337, 0.9153], ["Ge", 0.7238, 0.9958, 0.8505], ["O", 0.179, 0.0217, 0.8681], ["Ge", 0.5796, 0.6762, 0.94], ["O", 0.9449, 0.9447, 0.9599], ["O", 0.5017, 0.0337, 0.7764], ["O", 0.6128, 0.1472, 0.6831], ["O", 0.5583, 0.3059, 0.8211], ["Ge", 0.9014, 0.8029, 0.9383], ["O", 0.4202, 0.6226, 0.7229], ["O", 0.3477, 0.4917, 0.6742], ["O", 0.123, 0.5238, 0.7129], ["O", 0.5715, 0.911, 0.8298], ["Mg", 0.0715, 0.3136, 0.7199], ["O", 0.3159, 0.0458, 0.8109], ["O", 0.6294, 0.8142, 0.9627], ["O", 0.7333, 0.7094, 0.9224], ["Ge", 0.2832, 0.6121, 0.9258], ["Mg", 0.9029, 0.6563, 0.8767], ["O", 0.0656, 0.1261, 0.7238], ["O", 0.4838, 0.7757, 0.7757], ["Mg", 0.189, 0.867, 0.8924], ["O", 0.5312, 0.6352, 0.8259], ["O", 0.3469, 0.8226, 0.733], ["Ge", 0.2379, 0.18, 0.7047], ["Mg", 0.2745, 0.1941, 0.8929], ["Ge", 0.9308, 0.3171, 0.8337], ["O", 0.6816, 0.1858, 0.905], ["O", 0.8355, 0.4586, 0.6744], ["O", 0.2825, 0.2689, 0.9317], ["O", 0.3616, 0.0032, 0.9136], ["Mg", 0.3577, 0.4654, 0.8345], ["Mg", 0.1594, 0.6118, 0.8684], ["O", 0.8251, 0.5662, 0.7416], ["O", 0.4582, 0.9737, 0.6354], ["O", 0.0013, 0.836, 0.908], ["O", 0.1929, 0.365, 0.631], ["Mg", 0.5009, 0.7332, 0.8614], ["Mg", 0.5416, 0.4305, 0.7923], ["Ge", 0.5028, 0.9128, 0.7541], ["Ge", 0.8726, 0.8523, 0.8237], ["Ge", 0.1269, 0.2675, 0.9313], ["Ge", 0.6671, 0.409, 0.7369], ["O", 0.8871, 0.0125, 0.8372], ["O", 0.5675, 0.8581, 0.6774], ["Ge", 0.1412, 0.2791, 0.7895], ["O", 0.3666, 0.6827, 0.6302], ["O", 0.8529, 0.1753, 0.6359], ["O", 0.1014, 0.7414, 0.8592], ["O", 0.3032, 0.57, 0.8593], ["O", 0.4742, 0.4299, 0.6337], ["Ge", 0.3095, 0.3371, 0.6538], ["O", 0.1488, 0.2294, 0.6764], ["O", 0.8616, 0.3821, 0.8091], ["O", 0.4807, 0.2733, 0.9002], ["O", 0.3848, 0.2536, 0.678], ["O", 0.0413, 0.5396, 0.6353], ["Ge", 0.4676, 0.5099, 0.702], ["Ge", 0.0845, 0.0296, 0.7519], ["Ge", 0.4331, 0.8248, 0.6539], ["O", 0.2895, 0.6122, 0.9622], ["O", 0.5173, 0.5151, 0.9593], ["O", 0.4552, 0.6529, 0.9142], ["Ge", 0.2935, 0.6718, 0.7126], ["O", 0.2268, 0.7048, 0.9061], ["Mg", 0.3704, 0.1838, 0.8423], ["O", 0.1356, 0.372, 0.7605], ["O", 0.8512, 0.9125, 0.6825], ["O", 0.0081, 0.7076, 0.6874], ["O", 0.0148, 0.0115, 0.6338], ["Mg", 0.1557, 0.9012, 0.8329], ["O", 0.3009, 0.3086, 0.8588], ["O", 0.78, 0.1778, 0.8491], ["O", 0.0741, 0.3041, 0.8214], ["O", 0.4766, 0.9568, 0.9635], ["O", 0.5369, 0.315, 0.7609], ["O", 0.9751, 0.8563, 0.7441], ["Mg", 0.7793, 0.2725, 0.658], ["Mg", 0.2096, 0.5336, 0.6526], ["Mg", 0.9433, 0.1098, 0.6644], ["O", 0.3231, 0.3588, 0.7222], ["Mg", 0.8684, 0.7047, 0.7737], ["O", 0.7475, 0.5562, 0.8014], ["Ge", 0.1474, 0.9857, 0.6479], ["O", 0.7904, 0.4676, 0.8589], ["O", 0.7586, 0.3158, 0.7291], ["Ge", 0.5185, 0.1398, 0.8937], ["Mg", 0.6572, 0.4759, 0.6596], ["O", 0.3986, 0.1607, 0.9647], ["O", 0.6405, 0.3047, 0.6353], ["Mg", 0.8218, 0.3515, 0.8866], ["O", 0.8842, 0.212, 0.6967], ["Ge", 0.7164, 0.1555, 0.7115], ["Ge", 0.957, 0.6162, 0.6554], ["Mg", 0.9366, 0.5289, 0.7123], ["Mg", 0.1664, 0.3641, 0.8746], ["O", 0.4619, 0.0764, 0.8597], ["Ge", 0.6891, 0.8048, 0.6676], ["O", 0.0014, 0.8382, 0.8054], ["O", 0.6891, 0.8174, 0.6314], ["Mg", 0.3923, 0.1245, 0.7727], ["O", 0.9646, 0.4592, 0.9629], ["O", 0.88, 0.6622, 0.9622], ["O", 0.6751, 0.8885, 0.8793], ["O", 0.008, 0.406, 0.8655], ["Mg", 0.9809, 0.9728, 0.8791], ["O", 0.8575, 0.7846, 0.8573], ["Mg", 0.4818, 0.3332, 0.9398], ["Mg", 0.9697, 0.8501, 0.7021], ["O", 0.5885, 0.4405, 0.7068]]}, "structure_after_r2scan": {"lattice_angstrom": [[9.567, 5.524, 0.0], [-9.567, 5.524, 0.0], [0.0, 0.0, 47.163]], "sites_fractional": [["Ga", 0.0022, 0.5042, 0.5956], ["Ga", 0.1623, 0.8331, 0.5952], ["Ga", 0.998, 0.0029, 0.5945], ["Ga", 0.1672, 0.3381, 0.5929], ["Ga", 0.3392, 0.6716, 0.5914], ["Ga", 0.3295, 0.1634, 0.5932], ["Ga", 0.4934, 0.4927, 0.5958], ["Ga", 0.668, 0.8334, 0.5943], ["Ga", 0.4973, 0.9988, 0.595], ["Ga", 0.6612, 0.3301, 0.5967], ["Ga", 0.8308, 0.6649, 0.5956], ["Ga", 0.8342, 0.1684, 0.598], ["N", 0.1674, 0.6701, 0.5812], ["N", 0.3299, 0.9963, 0.581], ["N", 0.1656, 0.1691, 0.5807], ["N", 0.3364, 0.5031, 0.5799], ["N", 0.5052, 0.8393, 0.5801], ["N", 0.497, 0.3292, 0.5808], ["N", 0.6629, 0.6617, 0.5825], ["N", 0.8335, 0.0031, 0.5817], ["N", 0.6656, 0.1654, 0.5827], ["N", 0.8319, 0.4978, 0.5824], ["N", 0.9957, 0.8332, 0.5815], ["N", 0.9986, 0.3367, 0.5818], ["Ga", 0.166, 0.6671, 0.5398], ["Ga", 0.3331, 0.9991, 0.5397], ["Ga", 0.1665, 0.167, 0.5396], ["Ga", 0.3345, 0.5001, 0.5392], ["Ga", 0.5015, 0.8352, 0.5393], ["Ga", 0.5002, 0.333, 0.5399], ["Ga", 0.6659, 0.6655, 0.5405], ["Ga", 0.8335, 0.0013, 0.5403], ["Ga", 0.667, 0.1667, 0.541], ["Ga", 0.8329, 0.4992, 0.5406], ["Ga", 0.9991, 0.8332, 0.5401], ["Ga", 0.999, 0.3336, 0.5403], ["N", 0.0, 0.5, 0.5263], ["N", 0.1667, 0.8333, 0.5263], ["N", 0.0, 0.0, 0.5263], ["N", 0.1667, 0.3333, 0.5263], ["N", 0.3333, 0.6667, 0.5263], ["N", 0.3333, 0.1667, 0.5263], ["N", 0.5, 0.5, 0.5263], ["N", 0.6667, 0.8333, 0.5263], ["N", 0.5, 0.0, 0.5263], ["N", 0.6667, 0.3333, 0.5263], ["N", 0.8333, 0.6667, 0.5263], ["N", 0.8333, 0.1667, 0.5263], ["Ga", 0.0, 0.5, 0.4848], ["Ga", 0.1667, 0.8333, 0.4848], ["Ga", 0.0, 0.0, 0.4848], ["Ga", 0.1667, 0.3333, 0.4848], ["Ga", 0.3333, 0.6667, 0.4848], ["Ga", 0.3333, 0.1667, 0.4848], ["Ga", 0.5, 0.5, 0.4848], ["Ga", 0.6667, 0.8333, 0.4848], ["Ga", 0.5, 0.0, 0.4848], ["Ga", 0.6667, 0.3333, 0.4848], ["Ga", 0.8333, 0.6667, 0.4848], ["Ga", 0.8333, 0.1667, 0.4848], ["N", 0.1667, 0.6667, 0.4712], ["N", 0.3333, 1.0, 0.4712], ["N", 0.1667, 0.1667, 0.4712], ["N", 0.3333, 0.5, 0.4712], ["N", 0.5, 0.8333, 0.4712], ["N", 0.5, 0.3333, 0.4712], ["N", 0.6667, 0.6667, 0.4712], ["N", 0.8333, 1.0, 0.4712], ["N", 0.6667, 0.1667, 0.4712], ["N", 0.8333, 0.5, 0.4712], ["N", 0.0, 0.8333, 0.4712], ["N", 1.0, 0.3333, 0.4712], ["Ga", 0.1667, 0.6667, 0.4297], ["Ga", 0.3333, 1.0, 0.4297], ["Ga", 0.1667, 0.1667, 0.4297], ["Ga", 0.3333, 0.5, 0.4297], ["Ga", 0.5, 0.8333, 0.4297], ["Ga", 0.5, 0.3333, 0.4297], ["Ga", 0.6667, 0.6667, 0.4297], ["Ga", 0.8333, 1.0, 0.4297], ["Ga", 0.6667, 0.1667, 0.4297], ["Ga", 0.8333, 0.5, 0.4297], ["Ga", 0.0, 0.8333, 0.4297], ["Ga", 1.0, 0.3333, 0.4297], ["N", 0.0, 0.5, 0.4161], ["N", 0.1667, 0.8333, 0.4161], ["N", 0.0, 0.0, 0.4161], ["N", 0.1667, 0.3333, 0.4161], ["N", 0.3333, 0.6667, 0.4161], ["N", 0.3333, 0.1667, 0.4161], ["N", 0.5, 0.5, 0.4161], ["N", 0.6667, 0.8333, 0.4161], ["N", 0.5, 0.0, 0.4161], ["N", 0.6667, 0.3333, 0.4161], ["N", 0.8333, 0.6667, 0.4161], ["N", 0.8333, 0.1667, 0.4161], ["Ga", 0.0, 0.5, 0.3746], ["Ga", 0.1667, 0.8333, 0.3746], ["Ga", 0.0, 0.0, 0.3746], ["Ga", 0.1667, 0.3333, 0.3746], ["Ga", 0.3333, 0.6667, 0.3746], ["Ga", 0.3333, 0.1667, 0.3746], ["Ga", 0.5, 0.5, 0.3746], ["Ga", 0.6667, 0.8333, 0.3746], ["Ga", 0.5, 0.0, 0.3746], ["Ga", 0.6667, 0.3333, 0.3746], ["Ga", 0.8333, 0.6667, 0.3746], ["Ga", 0.8333, 0.1667, 0.3746], ["N", 0.1667, 0.6667, 0.3611], ["N", 0.3333, 1.0, 0.3611], ["N", 0.1667, 0.1667, 0.3611], ["N", 0.3333, 0.5, 0.3611], ["N", 0.5, 0.8333, 0.3611], ["N", 0.5, 0.3333, 0.3611], ["N", 0.6667, 0.6667, 0.3611], ["N", 0.8333, 1.0, 0.3611], ["N", 0.6667, 0.1667, 0.3611], ["N", 0.8333, 0.5, 0.3611], ["N", 0.0, 0.8333, 0.3611], ["N", 1.0, 0.3333, 0.3611], ["H", 0.3333, 1.0, 0.3394], ["H", 0.1667, 0.1667, 0.3394], ["H", 0.3333, 0.5, 0.3394], ["H", 0.5, 0.8333, 0.3394], ["H", 0.6667, 0.6667, 0.3394], ["H", 0.6667, 0.1667, 0.3394], ["H", 0.8333, 0.5, 0.3394], ["H", 0.0, 0.8333, 0.3394], ["H", 1.0, 0.3333, 0.3394], ["Ga", 0.0007, 0.4999, 0.0006], ["Ga", 0.1701, 0.8367, 0.9998], ["Ga", 0.9978, 0.9954, 0.9974], ["Ga", 0.1604, 0.3267, 0.9987], ["Ga", 0.3315, 0.6651, 0.999], ["Ga", 0.3387, 0.1644, 0.0007], ["Ga", 0.5021, 0.5035, 0.9988], ["Ga", 0.6636, 0.8318, 0.0004], ["Ga", 0.5013, 0.9946, 0.0013], ["Ga", 0.667, 0.3373, 0.9985], ["Ga", 0.8384, 0.6677, 0.0021], ["Ga", 0.8403, 0.171, 0.004], ["N", 0.1666, 0.6677, 0.0131], ["N", 0.3369, 0.9995, 0.0152], ["N", 0.167, 0.1615, 0.0118], ["N", 0.3305, 0.4947, 0.0122], ["N", 0.4973, 0.8274, 0.0148], ["N", 0.502, 0.3372, 0.0131], ["N", 0.67, 0.6673, 0.0134], ["N", 0.8337, 0.0005, 0.0129], ["N", 0.6699, 0.1697, 0.012], ["N", 0.8331, 0.4991, 0.0143], ["N", 0.003, 0.8351, 0.0139], ["N", 0.0028, 0.3361, 0.0152], ["Ga", 0.1672, 0.6675, 0.0546], ["Ga", 0.3332, 0.9996, 0.0555], ["Ga", 0.1666, 0.1656, 0.054], ["Ga", 0.3329, 0.4991, 0.0541], ["Ga", 0.4989, 0.8319, 0.0554], ["Ga", 0.5004, 0.3344, 0.0546], ["Ga", 0.6668, 0.6663, 0.0549], ["Ga", 0.8337, 0.9991, 0.055], ["Ga", 0.6663, 0.1675, 0.0548], ["Ga", 0.8332, 0.4997, 0.0552], ["Ga", 0.0012, 0.8342, 0.055], ["Ga", 0.0015, 0.3348, 0.056], ["N", 0.0, 0.5, 0.0686], ["N", 0.1667, 0.8333, 0.0686], ["N", 0.0, 0.0, 0.0686], ["N", 0.1667, 0.3333, 0.0686], ["N", 0.3333, 0.6667, 0.0686], ["N", 0.3333, 0.1667, 0.0686], ["N", 0.5, 0.5, 0.0686], ["N", 0.6667, 0.8333, 0.0686], ["N", 0.5, 0.0, 0.0686], ["N", 0.6667, 0.3333, 0.0686], ["N", 0.8333, 0.6667, 0.0686], ["N", 0.8333, 0.1667, 0.0686], ["Ga", 0.0, 0.5, 0.1101], ["Ga", 0.1667, 0.8333, 0.1101], ["Ga", 0.0, 0.0, 0.1101], ["Ga", 0.1667, 0.3333, 0.1101], ["Ga", 0.3333, 0.6667, 0.1101], ["Ga", 0.3333, 0.1667, 0.1101], ["Ga", 0.5, 0.5, 0.1101], ["Ga", 0.6667, 0.8333, 0.1101], ["Ga", 0.5, 0.0, 0.1101], ["Ga", 0.6667, 0.3333, 0.1101], ["Ga", 0.8333, 0.6667, 0.1101], ["Ga", 0.8333, 0.1667, 0.1101], ["N", 0.1667, 0.6667, 0.1237], ["N", 0.3333, 1.0, 0.1237], ["N", 0.1667, 0.1667, 0.1237], ["N", 0.3333, 0.5, 0.1237], ["N", 0.5, 0.8333, 0.1237], ["N", 0.5, 0.3333, 0.1237], ["N", 0.6667, 0.6667, 0.1237], ["N", 0.8333, 1.0, 0.1237], ["N", 0.6667, 0.1667, 0.1237], ["N", 0.8333, 0.5, 0.1237], ["N", 0.0, 0.8333, 0.1237], ["N", 1.0, 0.3333, 0.1237], ["Ga", 0.1667, 0.6667, 0.1652], ["Ga", 0.3333, 1.0, 0.1652], ["Ga", 0.1667, 0.1667, 0.1652], ["Ga", 0.3333, 0.5, 0.1652], ["Ga", 0.5, 0.8333, 0.1652], ["Ga", 0.5, 0.3333, 0.1652], ["Ga", 0.6667, 0.6667, 0.1652], ["Ga", 0.8333, 1.0, 0.1652], ["Ga", 0.6667, 0.1667, 0.1652], ["Ga", 0.8333, 0.5, 0.1652], ["Ga", 0.0, 0.8333, 0.1652], ["Ga", 1.0, 0.3333, 0.1652], ["N", 0.0, 0.5, 0.1788], ["N", 0.1667, 0.8333, 0.1788], ["N", 0.0, 0.0, 0.1788], ["N", 0.1667, 0.3333, 0.1788], ["N", 0.3333, 0.6667, 0.1788], ["N", 0.3333, 0.1667, 0.1788], ["N", 0.5, 0.5, 0.1788], ["N", 0.6667, 0.8333, 0.1788], ["N", 0.5, 0.0, 0.1788], ["N", 0.6667, 0.3333, 0.1788], ["N", 0.8333, 0.6667, 0.1788], ["N", 0.8333, 0.1667, 0.1788], ["Ga", 0.0, 0.5, 0.2203], ["Ga", 0.1667, 0.8333, 0.2203], ["Ga", 0.0, 0.0, 0.2203], ["Ga", 0.1667, 0.3333, 0.2203], ["Ga", 0.3333, 0.6667, 0.2203], ["Ga", 0.3333, 0.1667, 0.2203], ["Ga", 0.5, 0.5, 0.2203], ["Ga", 0.6667, 0.8333, 0.2203], ["Ga", 0.5, 0.0, 0.2203], ["Ga", 0.6667, 0.3333, 0.2203], ["Ga", 0.8333, 0.6667, 0.2203], ["Ga", 0.8333, 0.1667, 0.2203], ["N", 0.1667, 0.6667, 0.2338], ["N", 0.3333, 1.0, 0.2338], ["N", 0.1667, 0.1667, 0.2338], ["N", 0.3333, 0.5, 0.2338], ["N", 0.5, 0.8333, 0.2338], ["N", 0.5, 0.3333, 0.2338], ["N", 0.6667, 0.6667, 0.2338], ["N", 0.8333, 1.0, 0.2338], ["N", 0.6667, 0.1667, 0.2338], ["N", 0.8333, 0.5, 0.2338], ["N", 0.0, 0.8333, 0.2338], ["N", 1.0, 0.3333, 0.2338], ["H", 0.3333, 1.0, 0.2555], ["H", 0.1667, 0.1667, 0.2555], ["H", 0.3333, 0.5, 0.2555], ["H", 0.5, 0.8333, 0.2555], ["H", 0.6667, 0.6667, 0.2555], ["H", 0.6667, 0.1667, 0.2555], ["H", 0.8333, 0.5, 0.2555], ["H", 0.0, 0.8333, 0.2555], ["H", 1.0, 0.3333, 0.2555], ["O", 0.0586, 0.1771, 0.8996], ["O", 0.624, 0.65, 0.6794], ["O", 0.0719, 0.1227, 0.7843], ["O", 0.2848, 0.7391, 0.6756], ["O", 0.5471, 0.62, 0.7725], ["O", 0.3222, 0.3945, 0.7956], ["Mg", 0.4764, 0.1649, 0.6568], ["O", 0.1894, 0.8731, 0.9614], ["O", 0.8705, 0.5274, 0.9109], ["O", 0.1548, 0.0142, 0.6856], ["Ge", 0.5766, 0.7592, 0.797], ["O", 0.7638, 0.8387, 0.795], ["O", 0.6523, 0.0216, 0.7326], ["O", 0.3035, 0.1273, 0.6325], ["Ge", 0.3579, 0.996, 0.9499], ["Mg", 0.4933, 0.045, 0.8164], ["Mg", 0.3556, 0.5159, 0.7577], ["O", 0.2604, 0.1152, 0.7398], ["Ge", 0.8476, 0.4994, 0.9464], ["O", 0.1255, 0.8338, 0.6349], ["O", 0.6785, 0.3792, 0.9595], ["O", 0.0578, 0.2525, 0.9653], ["Ge", 0.7371, 0.4492, 0.824], ["O", 0.8244, 0.6441, 0.6351], ["O", 0.1634, 0.4382, 0.9156], ["Ge", 0.7185, 0.0051, 0.8472], ["O", 0.1842, 0.0314, 0.8689], ["Ge", 0.5791, 0.6791, 0.9402], ["O", 0.9494, 0.9501, 0.96], ["O", 0.5009, 0.0624, 0.7736], ["O", 0.6114, 0.1647, 0.6837], ["O", 0.5551, 0.3336, 0.8211], ["Ge", 0.9005, 0.808, 0.9381], ["O", 0.4201, 0.6458, 0.7222], ["O", 0.349, 0.511, 0.6737], ["O", 0.122, 0.5446, 0.7121], ["O", 0.6037, 0.9387, 0.8178], ["Mg", 0.0725, 0.337, 0.7197], ["O", 0.3189, 0.0619, 0.8106], ["O", 0.6317, 0.8172, 0.9628], ["O", 0.7329, 0.7185, 0.9216], ["Ge", 0.2803, 0.6156, 0.9255], ["Mg", 0.9018, 0.6681, 0.8765], ["O", 0.0638, 0.1481, 0.7239], ["O", 0.4629, 0.793, 0.775], ["Mg", 0.1893, 0.8747, 0.8924], ["O", 0.522, 0.6598, 0.8288], ["O", 0.342, 0.8457, 0.731], ["Ge", 0.2374, 0.202, 0.7052], ["Mg", 0.2755, 0.2062, 0.8923], ["Ge", 0.9226, 0.3294, 0.8329], ["O", 0.6826, 0.1955, 0.905], ["O", 0.8328, 0.4747, 0.6747], ["O", 0.2869, 0.2815, 0.9315], ["O", 0.3679, 0.0029, 0.9128], ["Mg", 0.3519, 0.4792, 0.8344], ["Mg", 0.1501, 0.616, 0.8688], ["O", 0.8223, 0.5897, 0.7416], ["O", 0.4624, 0.9835, 0.6351], ["O", 0.0023, 0.8429, 0.9083], ["O", 0.1914, 0.3775, 0.6309], ["Mg", 0.4896, 0.7154, 0.8691], ["Mg", 0.5462, 0.4701, 0.7933], ["Ge", 0.4952, 0.9329, 0.7528], ["Ge", 0.8717, 0.8656, 0.825], ["Ge", 0.1285, 0.2746, 0.9314], ["Ge", 0.6654, 0.4309, 0.7372], ["O", 0.8902, 0.0264, 0.8407], ["O", 0.5597, 0.8671, 0.6797], ["Ge", 0.1407, 0.3031, 0.7886], ["O", 0.3601, 0.6893, 0.6299], ["O", 0.8523, 0.1877, 0.6362], ["O", 0.0994, 0.7509, 0.8594], ["O", 0.2916, 0.5697, 0.8618], ["O", 0.472, 0.4397, 0.6338], ["Ge", 0.3088, 0.3549, 0.6543], ["O", 0.1481, 0.2505, 0.6769], ["O", 0.8577, 0.4008, 0.8087], ["O", 0.478, 0.2723, 0.899], ["O", 0.3813, 0.2683, 0.678], ["O", 0.0345, 0.5472, 0.6355], ["Ge", 0.4663, 0.5303, 0.7022], ["Ge", 0.0831, 0.0522, 0.7519], ["Ge", 0.4367, 0.8334, 0.6531], ["O", 0.3029, 0.6211, 0.9617], ["O", 0.5211, 0.5182, 0.959], ["O", 0.4555, 0.6564, 0.9135], ["Ge", 0.2924, 0.6935, 0.7115], ["O", 0.2231, 0.7094, 0.9067], ["Mg", 0.3763, 0.2001, 0.8418], ["O", 0.1357, 0.3982, 0.7601], ["O", 0.8495, 0.9295, 0.6819], ["O", 0.0037, 0.725, 0.6871], ["O", 0.0151, 0.0216, 0.6338], ["Mg", 0.1598, 0.9151, 0.8327], ["O", 0.2971, 0.3183, 0.8583], ["O", 0.7695, 0.1861, 0.8464], ["O", 0.0696, 0.3233, 0.8206], ["O", 0.4856, 0.9665, 0.9633], ["O", 0.5368, 0.3491, 0.762], ["O", 0.9734, 0.8787, 0.7445], ["Mg", 0.7806, 0.2873, 0.6586], ["Mg", 0.204, 0.5464, 0.653], ["Mg", 0.9446, 0.1271, 0.6649], ["O", 0.3227, 0.3819, 0.7225], ["Mg", 0.8608, 0.729, 0.7738], ["O", 0.7518, 0.5832, 0.8028], ["Ge", 0.146, 0.9941, 0.6485], ["O", 0.787, 0.4811, 0.859], ["O", 0.7545, 0.3351, 0.7298], ["Ge", 0.5196, 0.1407, 0.8921], ["Mg", 0.6549, 0.4876, 0.6602], ["O", 0.3958, 0.1618, 0.9637], ["O", 0.6401, 0.315, 0.6353], ["Mg", 0.8159, 0.3625, 0.8862], ["O", 0.8822, 0.2328, 0.6968], ["Ge", 0.7148, 0.1752, 0.7122], ["Ge", 0.9549, 0.6311, 0.6553], ["Mg", 0.9344, 0.5488, 0.7127], ["Mg", 0.1555, 0.3659, 0.8739], ["O", 0.4689, 0.0826, 0.8576], ["Ge", 0.6851, 0.8221, 0.6683], ["O", 0.0028, 0.8579, 0.8064], ["O", 0.661, 0.8407, 0.6325], ["Mg", 0.3936, 0.1558, 0.773], ["O", 0.9697, 0.4693, 0.9627], ["O", 0.8762, 0.6663, 0.9621], ["O", 0.6368, 0.9046, 0.8759], ["O", 0.998, 0.4111, 0.8656], ["Mg", 0.988, 0.9863, 0.879], ["O", 0.8529, 0.7964, 0.8588], ["Mg", 0.484, 0.3346, 0.9388], ["Mg", 0.9658, 0.8663, 0.7026], ["O", 0.5853, 0.458, 0.7068]]}, "definitions": "The barrier for holes is the channel's valence edge less the insulator's, and that for electrons is the insulator's conduction edge less the channel's. By our own rule, the glass's valence edge passes over one filled level for every 20 anions, which in oxides usually puts it 0.2 to 0.7 eV under the highest, and with nitrogen can put it further. Its conduction edge passes over up to as many empty levels that are spread over fewer than ten atoms.", "run_times": ["r²SCAN and HSE06 on the channel's crystal (4 atoms): 11 s on 16 vCPUs (Intel Xeon).", "melt, quench and vibrations of the glass with PET-MAD, 6 runs (120 atoms): 2,277 to 2,876 s each on 4 vCPUs (AMD EPYC).", "r²SCAN relaxation of the glass in the DFT code, 6 runs (120 atoms): 166 to 656 s each on 16 vCPUs (AMD EPYC, Intel Xeon).", "levels of the glass in the DFT code, once with HSE06 and twice with dielectric-dependent PBE0, 6 runs (120 atoms): 335 to 704 s each on 16 vCPUs (AMD EPYC).", "melt and quench of the insulator on the channel with PET-MAD, 10 runs (302 atoms): 1,591 to 2,232 s each on 16 vCPUs (AMD EPYC).", "r²SCAN relaxation of the stack in the DFT code, 10 runs (392 atoms): 380 to 859 s each on 16 vCPUs (AMD EPYC, Intel Xeon)."]}